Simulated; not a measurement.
{"formula": "Cu2C3N3H3I2", "space_group": "Cmc2_1", "property": "Seebeck coefficient against doping and temperature", "of": {"carriers": "holes"}, "method": {"name": "Boltzmann equation at a constant relaxation time, on r²SCAN's bands with spin–orbit coupling", "program": "The DFT code and BoltzTraP2 26.3.1", "known_error": "In our only tests with gaps over 1 eV in r²SCAN, on three oxides and TiCoSb, whose gaps reach 2.2 eV, it fell short of all 14 measured coefficients, typically by a third."}, "notes": ["BoltzTraP2 interpolated the bands from 78 k-points that symmetry leaves distinct, and misses further points near the edges by about 1 meV.", "Each mass is that of one parabolic band with as many holes and the same conductivity or Seebeck coefficient. Those are of the holes alone, and count the undoped crystal's own among them.", "The values without an axis are for grains of all orientations side by side.", "While one sign of carrier conducts, the coefficient depends on how the relaxation time changes with energy, and not on its length. The second set of values has scattering in proportion to the density of states, which in doped crystals missed measurements by more, nearly always falling short, and sometimes had the wrong sign.", "The highest power factor is sought among the dopings of 10¹⁷ to 10²¹ per cm³ that give the coefficient the carriers' own sign, and leave the Fermi level within 0.5 eV of the gap.", "Doping only moves the Fermi level in the static crystal's bands, which is crude at 10²¹ per cm³. Phonon drag and polarons are left out, and whether the crystal can be so doped or so heated isn't calculated.", "The remaining notes are on the crystal's structure and ground state.", "r²SCAN binds monovalent Cu in halides too weakly against divalent Cu and the metal, by 0.3 to 0.5 eV for each Cu atom in our tests against measurement. So it makes the real CuCl, CuBr and CuI unstable, and halides with less Cu too stable.", "r²SCAN puts Cu's and Ag's filled d levels too high, so such a compound's gap is typically 0.6 to 1.1 eV too narrow, and can close."], "caution": "Some of these results are doubtful; see the notes after them.", "structure": {"cell": {"a": 15.532, "b": 7.729, "c": 6.934}, "sites": [["Cu", "8b", 0.1862, 0.1623, 0], ["C", "4a", 0, 0.2052, 0.0378], ["C", "8b", 0.0723, 0.3952, 0.2251], ["N", "4a", 0, 0.4644, 0.2909], ["N", "8b", 0.0759, 0.2645, 0.098], ["H", "4a", 0, 0.1014, 0.9327], ["H", "8b", 0.1331, 0.4472, 0.2755], ["I", "8b", 0.1823, 0.1604, 0.622]], "relaxed_in": "r²SCAN", "starting_structure": "a measured one from the Crystallography Open Database"}, "values": {"net_doping_per_cm3": [1e+18, 1e+19, 1e+20, 1e+21], "seebeck_coefficient_microvolt_per_K": {"300 K": [635, 438, 246, 88], "600 K": [722, 525, 328, 143], "900 K": [459, 554, 369, 176]}, "seebeck_coefficient_with_scattering_by_density_of_states_microvolt_per_K": {"300 K": [577, 380, 193, 55], "600 K": [671, 474, 278, 101], "900 K": [469, 510, 324, 134]}, "seebeck_coefficient_by_axis_microvolt_per_K": {"a": {"300 K": [593, 395, 202, 51], "600 K": [675, 477, 281, 101], "900 K": [510, 518, 329, 142]}, "b": {"300 K": [644, 446, 252, 88], "600 K": [722, 525, 327, 138], "900 K": [443, 548, 364, 169]}, "c": {"300 K": [642, 444, 252, 94], "600 K": [733, 536, 339, 154], "900 K": [465, 565, 380, 187]}}, "conductivity_over_relaxation_time_1e18_per_ohm_m_s": {"300 K": [0.013, 0.13, 1.3, 11], "600 K": [0.011, 0.11, 1.1, 10], "900 K": [0.023, 0.098, 0.95, 8.6]}, "conductivity_over_relaxation_time_by_axis_1e18_per_ohm_m_s": {"a": {"300 K": [0.0059, 0.058, 0.52, 2.8], "600 K": [0.0034, 0.034, 0.32, 2.2], "900 K": [0.0053, 0.024, 0.23, 1.8]}, "b": {"300 K": [0.017, 0.17, 1.7, 15], "600 K": [0.015, 0.15, 1.5, 13], "900 K": [0.031, 0.13, 1.2, 11]}, "c": {"300 K": [0.017, 0.17, 1.7, 16], "600 K": [0.016, 0.16, 1.5, 15], "900 K": [0.034, 0.14, 1.4, 13]}}, "undoped_seebeck_coefficient_microvolt_per_K": {"600 K": 364, "900 K": 319}, "undoped_seebeck_coefficient_with_scattering_by_density_of_states_microvolt_per_K": {"600 K": 466, "900 K": 359}, "undoped_seebeck_coefficient_by_axis_microvolt_per_K": {"a": {"600 K": 546, "900 K": 421}, "b": {"600 K": 282, "900 K": 300}, "c": {"600 K": 415, "900 K": 322}}, "undoped_conductivity_over_relaxation_time_1e18_per_ohm_m_s": {"600 K": 0.00045, "900 K": 0.019}, "undoped_conductivity_over_relaxation_time_by_axis_1e18_per_ohm_m_s": {"a": {"600 K": 0.00012, "900 K": 0.0042}, "b": {"600 K": 0.00064, "900 K": 0.026}, "c": {"600 K": 0.0006, "900 K": 0.028}}, "undoped_carriers_of_each_sign_per_cm3": {"600 K": 2.7e+16, "900 K": 1.5e+18}, "fermi_level_below_the_valence_band_top_eV": {"300 K": [-0.13, -0.07, 0.0, 0.1], "600 K": [-0.31, -0.19, -0.07, 0.08], "900 K": [-0.47, -0.34, -0.16, 0.04]}, "conductivity_mass_in_electron_masses": {"300 K": [2.1, 2.1, 2.2, 2.5], "600 K": [2.5, 2.5, 2.5, 2.8], "900 K": [3.0, 3.0, 3.0, 3.3]}, "seebeck_mass_in_electron_masses": {"300 K": [3.0, 3.0, 3.0, 3.1], "600 K": [3.0, 3.0, 3.0, 2.8], "900 K": [2.7, 2.7, 2.7, 2.6]}, "highest_power_factor_over_relaxation_time_1e10_W_per_m_K2_s": {"300 K": 9.9, "600 K": 21, "900 K": 27}, "doping_at_that_power_factor_per_cm3": {"300 K": 4e+20, "600 K": 7e+20, "900 K": 1e+21}, "seebeck_coefficient_at_that_power_factor_microvolt_per_K": {"300 K": 141, "600 K": 166, "900 K": 179}, "gap_of_these_bands_eV": 1.02}, "ground_state": {"method": "r²SCAN", "program": "dft", "energy_above_hull_meV_per_atom": 179, "magnetic_order": "none"}, "notes_on_the_results": {"notes": ["The undoped crystal's own electrons and holes change the coefficient by 10 μV/K or more up to 10¹⁹ per cm³ at 900 K, and the second set's often at heavier doping and lower temperature too. Those values hang on the gap, and on giving electrons and holes the same relaxation time. r²SCAN usually makes a gap too narrow. HSE06 gives these bands a gap of 2.00 eV.", "The bands have a gap of 1.02 eV, against a gap of 1.08 eV without spin–orbit coupling.", "Within 0.3 eV of their top, the valence bands have maxima at the zone-boundary point k = (1, 0, 0) (one valley), at Γ (one valley), at Γ (one valley, in one spin–orbit branch, 0.07 eV lower), at a point near k = (0.4, 0, 0) (2 valleys, in one spin–orbit branch, 0.25 eV lower) and further off at other points. Here k is in the reciprocal axes of the conventional cell. Valleys with a barrier of under 15 meV between them count as one. Where the coupling parts the spins, a valley that is named for a point may lie beside it.", "The undoped values hang on the gap, and the coefficient above all on the assumption that electrons and holes have the same relaxation time. At 600 K they hold only for a perfect crystal, since a real one's defects can outnumber so few carriers. At 300 K the gap is too wide for the sums to give them."]}, "run_times": {"this_property": ["r²SCAN+SOC single point with band energies, 2 runs (26 atoms, 36 k-points): 26 s (bands at 24 k-points) and 54 s (bands at 78 k-points) on 16 vCPUs (AMD EPYC).", "BoltzTraP2, band interpolation and Boltzmann transport (26 atoms, 32 bands, 78 irreducible k-points): 5 s on 4 vCPUs (Intel Xeon).", "BoltzTraP2, band interpolation and search for valleys (26 atoms, 32 bands, 78 irreducible k-points): 2 s on 4 vCPUs (Intel Xeon).", "Together these used 22 vCPU-minutes."]}}